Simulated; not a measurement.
{"formula": "C2H6N4O", "space_group": "P2_1/c", "property": "spin–orbit splittings at the band edges", "method": {"name": "r²SCAN with spin–orbit coupling", "program": "dft", "known_error": "In our tests on 11 semiconductors with no atom heavier than tellurium, r²SCAN's split-off energies were typically 5% under the measured ones (in Carrier and Wei, arXiv:cond-mat/0403409), while its gaps are usually too narrow, and its spin splittings have had only one test against measurement (Sakano et al., arXiv:1205.3005)."}, "notes": ["The bands, and so the gap, were made self-consistent with spin–orbit coupling, with no atom moved.", "The crystal has an inversion, which with time reversal keeps every level twofold, so no band's spins are split.", "Coordinates of k are in the reciprocal axes of the conventional cell.", "The remaining notes are on the crystal's structure and ground state.", "In a crystal of molecules, the gap in r²SCAN+rVV10 was typically 35 to 45% narrower than by G₀W₀ in our tests."], "values": {"r²SCAN_gap_without_the_coupling_eV": 5.09, "r²SCAN_gap_with_the_coupling_eV": 5.09, "valence_top_at": "zone-boundary point k = (0.5, 0, 0)", "conduction_bottom_at": "zone-boundary point k = (0.5, 0, 0)", "valence_spin_splitting_meV": 0, "valence_spin_splitting_coefficient_α_eV_Å": 0, "conduction_spin_splitting_meV": 0, "conduction_spin_splitting_coefficient_α_eV_Å": 0}, "structure": {"cell": {"a": 3.712, "b": 10.996, "c": 11.01, "beta": 91.75}, "sites": [["C", "4e", 0.0825, 0.1678, 0.2558], ["C", "4e", 0.1793, 0.7442, 0.9121], ["H", "4e", 0.1731, 0.1146, 0.8023], ["H", "4e", 0.2308, -0.0076, 0.897], ["H", "4e", 0.2721, 0.5613, 0.9118], ["H", "4e", 0.3958, 0.6372, 0.0462], ["H", "4e", 0.5133, 0.1128, 0.9102], ["H", "4e", 0.4819, 0.518, 0.7117], ["O", "4e", 0.1764, 0.6586, 0.4728], ["N", "4e", 0.0567, 0.7364, 0.7932], ["N", "4e", 0.2159, 0.0854, 0.3086], ["N", "4e", 0.3087, 0.6402, 0.9585], ["N", "4e", 0.3569, 0.0608, 0.8502]], "relaxed_in": "r²SCAN+rVV10", "starting_structure": "a measured one from the Crystallography Open Database"}, "ground_state": {"method": "r²SCAN+rVV10", "program": "dft", "energy_above_hull_meV_per_atom": 65, "magnetic_order": "none"}, "notes_on_the_results": {"notes": ["Without the coupling, neither edge is a threefold level that lies clear of the other bands, so no split-off energy is given.", "The remaining notes are on the crystal's structure and ground state.", "Its volume ends 6% smaller than in the measured structure from which it began. The calculation leaves out thermal and zero-point expansion."]}, "run_times": {"this_property": ["r²SCAN single point, 2 runs (52 atoms): 5 s (24 k-points) and 12 s (90 k-points) on 16 vCPUs (AMD EPYC).", "r²SCAN single point with band energies, 2 runs (52 atoms, 24 k-points): 9 s (bands at 17 k-points) and 16 s (bands at 81 k-points) on 16 vCPUs (AMD EPYC).", "r²SCAN+SOC single point with band energies (52 atoms, 24 k-points, with a search for the band edges over many further k-points): 18 s on 16 vCPUs (AMD EPYC).", "Together these used 16 vCPU-minutes."]}}